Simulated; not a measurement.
{"formula": "C10H11N3O2S", "space_group": "Cc", "property": "spin–orbit splittings at the band edges", "method": {"name": "r²SCAN with spin–orbit coupling", "program": "dft", "known_error": "In our tests on 11 semiconductors with no atom heavier than tellurium, r²SCAN's split-off energies were typically 5% under the measured ones (in Carrier and Wei, arXiv:cond-mat/0403409), while its gaps are usually too narrow, and its spin splittings have had only one test against measurement (Sakano et al., arXiv:1205.3005)."}, "notes": ["The bands, and so the gap, were made self-consistent with spin–orbit coupling, with no atom moved.", "Coordinates of k are in the reciprocal axes of the conventional cell.", "The remaining notes are on the crystal's structure and ground state.", "In a crystal of molecules, the gap in r²SCAN+rVV10 was typically 35 to 45% narrower than by G₀W₀ in our tests."], "values": {"r²SCAN_gap_without_the_coupling_eV": 3.4, "r²SCAN_gap_with_the_coupling_eV": 3.4, "valence_top_at": "near k = (0.92, 0.25, 0)", "conduction_bottom_at": "near k = (0.04, 0.38, 0)", "valence_spin_splitting_meV": 1, "conduction_spin_splitting_meV": 0}, "structure": {"cell": {"a": 14.913, "b": 7.372, "c": 9.557, "beta": 97.43}, "sites": [["C", "4a", 0, 0.0065, 0], ["C", "4a", 0.0083, 0.1266, 0.384], ["C", "4a", 0.0382, 0.4675, 0.8196], ["C", "4a", 0.2324, 0.1545, 0.1071], ["C", "4a", 0.2649, 0.0112, 0.0335], ["C", "4a", 0.2713, 0.3249, 0.1005], ["C", "4a", 0.3364, 0.0373, 0.9558], ["C", "4a", 0.3419, 0.3532, 0.0206], ["C", "4a", 0.3762, 0.2077, 0.9481], ["C", "4a", 0.4644, 0.0998, 0.7613], ["H", "4a", 0.0273, 0.0524, 0.6015], ["H", "4a", 0.0389, 0.1277, 0.9827], ["H", "4a", 0.069, 0.4312, 0.6188], ["H", "4a", 0.1289, 0.1426, 0.7824], ["H", "4a", 0.19, 0.3151, 0.8418], ["H", "4a", 0.1779, 0.1352, 0.17], ["H", "4a", 0.2357, 0.1229, 0.5394], ["H", "4a", 0.247, 0.4392, 0.1564], ["H", "4a", 0.3617, 0.0778, 0.4028], ["H", "4a", 0.4022, 0.026, 0.7266], ["H", "4a", 0.4843, 0.1686, 0.6694], ["O", "4a", 0.0577, 0.438, 0.9471], ["O", "4a", 0.07, 0.1149, 0.3107], ["N", "4a", 0.0784, 0.3834, 0.7199], ["N", "4a", 0.1525, 0.2654, 0.7535], ["N", "4a", 0.447, 0.2345, 0.8652], ["S", "4a", 0.3843, 0.4274, 0.5055]], "relaxed_in": "r²SCAN+rVV10", "starting_structure": "a measured one from the Crystallography Open Database"}, "ground_state": {"method": "r²SCAN+rVV10", "program": "dft", "energy_above_hull_meV_per_atom": 223, "magnetic_order": "none"}, "notes_on_the_results": {"notes": ["Without the coupling, neither edge is a threefold level that lies clear of the other bands, so no split-off energy is given.", "Spins at the valence edge: the band's two branches lie 1.1 meV apart. The edge is a valley away from the k-points at which time reversal makes them meet, so it has no linear coefficient.", "Spins at the conduction edge: the band's two branches lie within 1 meV of each other. The edge is a valley away from the k-points at which time reversal makes them meet, so it has no linear coefficient.", "The remaining notes are on the crystal's structure and ground state.", "Its volume ends 6% smaller than in the measured structure from which it began. The calculation leaves out thermal and zero-point expansion."]}, "run_times": {"this_property": ["r²SCAN single point, 2 runs (54 atoms): 7 s (18 k-points) and 17 s (72 k-points) on 16 vCPUs (AMD EPYC).", "r²SCAN single point with band energies, 2 runs (54 atoms, 18 k-points): 25 s (bands at 53 k-points) and 28 s (bands at 65 k-points) on 16 vCPUs (AMD EPYC).", "r²SCAN+SOC single point with band energies (54 atoms, 18 k-points, with a search for the band edges over many further k-points): 85 s on 16 vCPUs (AMD EPYC).", "Together these used 43 vCPU-minutes."]}}